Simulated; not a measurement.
{"formula": "Sc2ZrZn3", "space_group": "P4/mmm", "property": "plasma frequency and Fermi velocity", "method": {"name": "r²SCAN", "program": "The DFT code and BoltzTraP2 26.3.1", "known_error": "In our tests on 28 metals, its plasma frequencies missed the measured ones by 13% in the median and were mostly too high, most of all in the magnets Fe and FeSn, at 1.7 and 2.6 times the measured."}, "notes": ["BoltzTraP2 interpolated the bands from 192 irreducible k-points. The sums over the Fermi surface are at 300 K, without spin–orbit coupling. The plasma frequency is Drude's, unscreened. All electrons are taken to have one mean free path λ, which isn't calculated. Correlations that make electrons heavier are left out.", "These are the figures of the magnetic order that is given, and can change much with that order."], "caution": "The crystal's structure or ground state is in some doubt; see the notes after the results.", "values": {"plasma_frequency_eV": 3.38, "rms_fermi_velocity_1e5_m_per_s": 3.57, "resistivity_times_mean_free_path_1e-16_ohm_m2": 16.6, "lowest_plasma_frequency_eV": 2.89, "highest_plasma_frequency_eV": 3.6, "resistivity_times_mean_free_path_along_best_axis_1e-16_ohm_m2": 14.9, "resistivity_times_mean_free_path_along_worst_axis_1e-16_ohm_m2": 21.4, "spin_polarisation_of_current_percent": -21}, "structure": {"cell": {"a": 3.322, "c": 10.01}, "sites": [["Sc", "2g", 0, 0, 0.3333], ["Zr", "1a", 0, 0, 0], ["Zn", "1d", 0.5, 0.5, 0.5], ["Zn", "2h", 0.5, 0.5, 0.1688]], "relaxed_in": "r²SCAN", "starting_structure": "a calculated one from the Alexandria database"}, "ground_state": {"method": "r²SCAN", "program": "dft", "energy_above_hull_meV_per_atom": 7, "magnetic_order": "ferromagnetic"}, "notes_on_the_results": {"notes": ["The plasma frequency is 3.60 eV in the ab plane and 2.89 along c, with a root mean square of 3.38.", "The resistivity times λ is 14.9 × 10⁻¹⁶ Ω m² in the ab plane and 21.4 along c, with a harmonic mean of 16.6.", "The mean plasma frequency is 2.12 eV for the majority spin and 2.63 eV for the minority spin, which add in squares. In these sums the two spins have 0.35 and 0.28 states per eV and atom, with root-mean-square velocities of 3.03 and 4.14 × 10⁵ m/s. With one relaxation time, the current's spin polarisation is 21%, in favour of the minority spin.", "The remaining notes are on the crystal's structure and ground state.", "DFT often gives a metal weak moments that the real one lacks, so this one's may not be real."]}, "run_times": {"this_property": ["r²SCAN single point with band energies (6 atoms, 768 k-points, bands at 84 k-points, spin-polarised): 27 s on 4 vCPUs (AMD EPYC).", "r²SCAN single point with band energies, 2 runs (6 atoms, 768 k-points, spin-polarised): 10 s (bands at 192 k-points) and 15 s (bands at 320 k-points) on 16 vCPUs (AMD EPYC).", "BoltzTraP2, band interpolation and Boltzmann transport, 2 runs (6 atoms, 10 bands): 5 s (84 irreducible k-points) and 5 s (192 irreducible k-points) on 4 vCPUs (AMD EPYC).", "Together these used 9.1 vCPU-minutes."]}}